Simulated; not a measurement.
{"formula": "MgHg2Se3", "space_group": "Imm2", "property": "point defect", "of": {"defect": "Li on Mg's site"}, "method": {"name": "r²SCAN+rVV10 supercell at one k-point, searched from several starting structures in PBEsol, corrected for its size, and set against HSE06's band edges", "program": "VASP 6.6.1, with our DFT code for the band edges and the permittivity, and pydefect 0.10.1 for the correction", "known_error": "Twenty-four acceptors' levels were 0.26 eV from measured ones on average, and mostly too deep; formation energies were 0.5 eV off for Schottky and Frenkel pairs, nearly all in halides, and a like calculation of neutral oxygen vacancies was 0.8 eV off."}, "notes": ["Only the nearest neighbours are listed, so longer bonds may be left out."], "caution": "Some of these results are doubtful; see the notes after them.", "values": {"host_band_gap_eV": 0.97, "stable_charges": [0, -1], "transition_levels": [{"charges": "0/-1", "above_valence_band_eV": 0.03, "below_conduction_band_eV": 0.94, "kind": "shallow acceptor"}], "formation_energy_with_fermi_level_at_valence_band_top_eV": {"0": 0.84, "-1": 0.87}, "formation_energy_with_fermi_level_in_mid_gap_eV": 0.38, "growth_for_these_energies": {"favours_the_defect": "most", "chemical_potentials_from_elements_at_0_K_eV": {"Li": -2.1, "Mg": -2.88}, "in_equilibrium_with": ["the phases into which the crystal would decompose, in its place", "solid MgSe from the Materials Project", "solid Li₂Se from the Materials Project", "solid MgSe₂ from the Materials Project"]}}, "structure": {"cell": {"a": 4.314, "b": 12.865, "c": 6.041}, "sites": [["Mg", "2a", 0, 0, 0], ["Hg", "4d", 0, 0.3343, 0.0058], ["Se", "2b", 0, 0.5, 0.2712], ["Se", "4d", 0, 0.1619, 0.2479]], "relaxed_in": "r²SCAN+rVV10", "starting_structure": "a calculated one from the Alexandria database"}, "ground_state": {"method": "r²SCAN+rVV10", "program": "our DFT code", "energy_above_hull_meV_per_atom": 36, "magnetic_order": "none"}, "notes_on_the_results": {"notes": ["Charges from +1 to −1 were calculated, in a supercell of 48 atoms whose images lie 10.5 Å apart. There, at one mean-value k-point, away from Γ, VASP relaxed ten defect structures with PBEsol, and then, with r²SCAN+rVV10, the best at each charge that the defect held. A relaxation stops, often at its first step in the second functional, once it is predicted to gain under 4 meV more in the first or 8 meV in the second, and that gain is counted. One that runs out of steps may have up to 50 meV left. The size correction (after Kumagai and Oba) uses a static permittivity of 14.3 to 16.9 by axis, from our DFT code's perturbation theory with r²SCAN. That functional gives this crystal a direct gap of only 0.53 eV, so the permittivity is a rough one, from a coarse k-mesh that avoids the points of high symmetry.", "Aligned by the mean electrostatic potential, HSE06's valence-band top lies 0.26 eV below r²SCAN+rVV10's, and its conduction-band bottom 0.23 eV above r²SCAN+rVV10's, whose gap is 0.48 eV with the supercell's settings. These values leave out spin–orbit coupling, which narrows the ground state's gap by 0.08 eV. Unless it is said below, a deep level stays put while those edges move, so its depth changes by that edge's shift.", "The level (0/−1) is shallow: no deeper state of its hole was found by a search that began in PBEsol, and a hydrogen-like model with a calculated band mass of 0.51 free-electron masses binds it by roughly 0.03 eV.", "At a charge of −1, it has 4 Se at 2.49 Å, where Mg had 4 Se at 2.56 Å.", "These energies put the crystal 36 meV per atom above its competing phases of other formulas, so it is taken as level with them, which narrows the chemical potentials' range or fixes them.", "With the Fermi level at the valence-band top, the formation energy is 1.67 eV at a charge of +1. By these runs that charge is never stable, and in a larger cell the defect may not keep it.", "With the Fermi level less than 0.10 eV below the conduction-band bottom its energy is below zero, so it would form until it had pushed the Fermi level back.", "The remaining notes are on the crystal's structure and ground state.", "In r²SCAN+rVV10, a gap as narrow as this crystal's is often half the real one, or less."]}, "run_times": {"this_property": ["Our DFT code, r²SCAN single point, 2 runs (6 atoms): 7 s (72 k-points) and 12 s (240 k-points) on 4 vCPUs (Intel Xeon 6975P-C).", "Our DFT code, r²SCAN single point with band energies, 2 runs (6 atoms, 135 k-points): 13 s (bands at 4 k-points) and 34 s (bands at 136 k-points) on 4 vCPUs.", "Our DFT code, HSE06 single point (6 atoms, 135 k-points): 59 s on 16 vCPUs (AMD EPYC).", "Our DFT code, r²SCAN single point with band energies (6 atoms, 135 k-points, bands at 4 k-points): 7 s on 4 vCPUs (AMD EPYC).", "Our DFT code, r²SCAN DFPT permittivity and Born charges with their ground state (6 atoms, 48 k-points): 3.3 min on 4 vCPUs (Intel Xeon 6975P-C).", "Our DFT code, r²SCAN DFPT Γ-point phonons with their ground state (6 atoms, 48 k-points): 7.2 min on 4 vCPUs (AMD EPYC).", "pydefect, finite-size charge corrections, 9 runs: 2 to 4 s each on 4 vCPUs (AMD EPYC), summing to 25 s.", "Its runs, timed or not, include those on the perfect crystal, and any on an element, but not those behind its hull of competing phases."]}}